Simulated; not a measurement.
{"formula": "MgTa0.5Bi1.5O6", "space_group": "P4_2/mnm", "property": "random alloy", "of": {"alloy": "Mg(Ta1-xBix)2O6", "x": 0.75}, "method": {"name": "r²SCAN on a special quasirandom cell of 126 atoms, at 0 K and without the entropy of mixing; the gap is HSE06's without spin–orbit coupling, self-consistent on one k-point, plus what a dense mesh adds in the end members, and with degenerate band edges averaged", "program": "The DFT code, and icet 4.0 for the arrangement", "known_error": "In our tests on 56 compounds of Tl, Pb or Bi, HSE06 without spin–orbit coupling missed the measured gap by 0.5 eV on average, and was usually too wide; in 15 alloys, mostly of tetrahedral semiconductors, its bowing was 0.2 eV off on average."}, "notes": ["In our tests two codes' mixing energies differed by up to 1.3 meV per atom, which here would be 0.03 eV in the interaction parameter.", "The distances are means over each shared site's 6 nearest atoms."], "caution": "Some of these results are doubtful; see the notes after them.", "structure": {"cell": {"a": 4.819, "c": 9.603}, "sites": [["Mg", "2a", 0, 0, 0], [{"Ta": 0.25, "Bi": 0.75}, "4e", 0, 0, 0.3321], ["O", "4f", 0.3058, 0.3058, 0], ["O", "8j", 0.3048, 0.3048, 0.3316]], "relaxed_in": "r²SCAN", "starting_structure": "one between the relaxed MgTa2O6 and Bi2MgO6, both begun in the structure of MgTa2O6, which is a measured one from the Crystallography Open Database"}, "values": {"band_gap_eV": 1.68, "band_gap_with_spin_orbit_eV": null, "gap_type": "direct", "valence_top_at": "Γ", "conduction_bottom_at": "Γ", "bowing_at_this_x_eV": 1.19, "end_members_gaps_in_this_structure_eV": {"MgTa2O6": 4.44, "Bi2MgO6": 1.04}, "mixing_energy_meV_per_atom": 12.3, "interaction_parameter_eV_per_shared_site": 0.295, "formation_energy_eV_per_atom": -1.812, "density_g_per_cm3": 7.81, "volume_Å3_per_atom": 12.39, "volume_above_vegards_law_percent": 0.1, "mean_nearest_neighbour_distances_Å": {"Ta–O": 2.0, "Bi–O": 2.1}}, "ground_state": {"method": "r²SCAN", "program": "dft", "energy_above_hull_meV_per_atom": 32}, "notes_on_the_results": {"notes": ["The gap with spin–orbit coupling has no value, since the coupling may have inverted r²SCAN's bands, whose gap is 0.74 eV without it. Taken as it stands, the coupling's change of 0.04 eV would give 1.72 eV.", "Among measured and predicted phases the hull is of BiO2 (C2/c), Mg4Ta2O9 (P-3c1) and solid O2 (C2/m), and lies 20 meV per atom below the end members in this structure, from which the mixing energy is taken.", "The structure is the supercell's average, in MgTa2O6's symmetry, and the atoms lie up to 0.15 Å from its sites. A learned potential took the relaxation's first steps, and DFT finished it.", "The formation energy is relative to hcp Mg, rhombohedral Bi, bcc Ta and O₂ molecules."]}, "run_times": {"this_property": ["r²SCAN single point, 3 runs (18 atoms): from 4 s (36 k-points) to 16 s (192 k-points) on 4 vCPUs, summing to 28 s.", "r²SCAN relaxation (18 atoms, 75 k-points, 6 steps): 8 s on 4 vCPUs (Intel Xeon 6975P-C).", "r²SCAN single point with band energies, 3 runs (18 atoms, 75 k-points): from 7 s (bands at 10 k-points) to 11 s (bands at 59 k-points) on 4 vCPUs (Intel Xeon 6975P-C), summing to 25 s.", "r²SCAN+SOC single point with band energies (18 atoms, 36 k-points, bands at 12 k-points): 14 s on 4 vCPUs (AMD EPYC 9R45).", "The learned potential PET-MAD, first guess at the structure, which DFT may not use (18 atoms): 18 s on 4 vCPUs (Intel Xeon).", "r²SCAN single point, 7 runs (18 atoms): from 9 s (75 k-points, light settings) to 17 s (75 k-points, spin-polarised) on 4 vCPUs (Intel Xeon), summing to 99 s.", "r²SCAN relaxation, 2 runs (5 steps): 11 s (18 atoms, 192 k-points) and 2.4 min (126 atoms, 2×2×2 k-mesh) on 16 vCPUs (Intel Xeon).", "r²SCAN relaxation, 2 runs (18 atoms): 14 s (64 k-points, 2 steps) and 16 s (36 k-points, 7 steps) on 4 vCPUs (Intel Xeon).", "r²SCAN single point with band energies, 2 runs: 14 s (18 atoms, 100 k-points, bands at 78 k-points) and 31 s (126 atoms, 1 k-point, bands at 3 k-points) on 16 vCPUs (Intel Xeon).", "r²SCAN single point with band energies, 3 runs (18 atoms): from 6 s (7 k-points, bands at 2 k-points) to 12 s (100 k-points, bands at 3 k-points) on 4 vCPUs (Intel Xeon), summing to 25 s.", "The learned potential PET-MAD, relaxations of the shaken end members, with the choice of their supercell (126 atoms): 99 s on 4 vCPUs (AMD EPYC).", "HSE06 single point with band energies, 4 runs (18 atoms, bands at 2 k-points): from 14 s (32 k-points) to 32 s (64 k-points) on 16 vCPUs (Intel Xeon), summing to 99 s.", "icet and the learned potential PET-MAD, search for a special quasirandom structure, and its relaxation to start DFT from (126 atoms): 60 s on 4 vCPUs (AMD EPYC).", "r²SCAN+SOC single point with band energies, 2 runs (18 atoms, 7 k-points, bands at 2 k-points): 16 to 20 s each on 4 vCPUs (Intel Xeon).", "r²SCAN+SOC single point with band energies (126 atoms, 1 k-point, bands at 1 k-point): 92 s on 16 vCPUs (Intel Xeon).", "HSE06 single point with unfolded bands (126 atoms, 1 k-point, bands at 2 k-points): 31 min on 16 vCPUs (Intel Xeon).", "Together these used 11 vCPU-hours.", "Of these, the runs added for a random alloy's supercell (methods run: r²SCAN, a learned potential, HSE06, r²SCAN+SOC) used 10 vCPU-hours.", "A calculation may also rest on runs that weren't added for it.", "Its runs, timed or not, include those on its pure end members."]}}